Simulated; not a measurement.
{"step": "Mo(N(CH3)2)4* → Mo(N(CH3)2)3* + N(CH3)2*", "face": "tetragonal MoSi₂(110)", "about": "Part of a network of reactions for the thermal atomic layer deposition of MoSi2 on itself. The slab was cut from the crystal at rev-vdW-DF2's lattice (a = 3.215, c = 7.867 Å), and is 6.8 Å thick, with its lowest 50% of atoms held and Mo and Si outermost. In rev-vdW-DF2 its surface energy is 8% above that of the lowest face that was tried, (112), at chemical potentials midway between those of the film's equilibria with its two neighbouring solids. In rev-vdW-DF2's tests of this slab with Cl, CO and an adatom, a finer k-mesh than the energies' moved an energy of adsorption by up to 0.005 eV (0.2%), a wider cell (where the site was the same) by 0.007 eV (0.3%), and more held layers by 0.04 eV (2.1%), where the percentages are of those energies' mean size. The film is taken to be this form of the crystal, though it may grow in another, or be amorphous.", "method": "Plane-wave PAW DFT in our DFT code. rev-vdW-DF2 made the structures and vibrations, from starts that learned potentials proposed, and r²SCAN+rVV10, optB88-vdW and RPBE are single points on those structures. optB88-vdW is close kin to rev-vdW-DF2, so their agreement shows little, and RPBE has no dispersion, so it binds large fragments too weakly. A star marks what is adsorbed. Each fragment is alone in its cell on a clean face, where a film that grows is crowded and rough. Energies are electronic, with no zero-point energy unless they say so. The slab is Mo36Si72, with its lowest 54 atoms held, in a cell of 1.61 nm² by 25 Å, with a dipole correction. Its k-mesh is 2×2 shifted for structures and 3×3 shifted for energies, which are extrapolated from a Gaussian smearing of 0.2 eV. Each energy had a search for lower electronic states. rev-vdW-DF2's also tested for a magnet, and the other methods have spin only where it found one. Wavenumbers are with the slab held still, so by the reduced mass the stretch of a bond to one of its atoms is too low, by up to about half where that atom is much the lighter. Reactants and products are each at their lowest found, and apart, from runs that aren't among those timed here. For a metal complex that any cycle doses, a whole silane, H2, O2, O3 and N2O, that is only among the forms in which it lands from the gas. Free molecules and solids were relaxed in rev-vdW-DF2 too, in cells and meshes of their own, and each method has one cutoff for them and the slab. Atoms count as bonded within 1.22 times the sum of their covalent radii plus 0.1 Å, and hollows of different stacking aren't told apart.", "search": "The learned potential PET-MAD began 18 scans and 40 guesses with the bonds half made, and refined the lowest, which it also tried at 24 other places. Another learned potential climbed from 32 copies of the lowest tops. DFT tried 4 of the lowest paths, and a lower one may exist. Moves between sites and conformers are taken to be faster than the step. One calculator jumped between all these structures, which is the likely cause of any warning on its trajectory's energy.", "known_errors": ["Against 15 barriers of small molecules on Ru, Rh, Ir and NiAl, derived from measurements (three are those of functionals that match molecular beams, one of them RPBE), the mean absolute error was 0.41 eV (46% of the mean size) in rev-vdW-DF2, 0.50 (55%) in r²SCAN+rVV10, 0.35 (39%) in optB88-vdW and 0.16 (18%) in RPBE. On average rev-vdW-DF2 put the 7 from the gas 0.56 eV (77%) too low, the 5 splittings on the surface 0.29 eV (31%) too low and the 3 recombinations 0.28 eV (22%) too high. In rev-vdW-DF2, 29 differences between them of over 0.2 eV (0.87 on average) were 58% off, and 86% had the right sign. So rev-vdW-DF2 missed our pass mark (0.2 eV and 25%, with differences under 50% off and 85% right in sign). RPBE met it. Trends between faces are barely tested. No measured case had a halogen, a precursor or a large ligand, or was on Mo or a silicide.", "In all 26 whole reactions that were checked against tabulated enthalpies (of metal halides, carbonyls and RuO₄), all four methods put the way from the gaseous precursor to the film too far uphill, by a mean 1.6 to 1.9 eV a molecule (47% to 57% of the mean size). Their spread doesn't show this error, and how it's shared among the steps is unknown.", "A random 162 steps were searched again on PET-MAD alone, about three times as hard and from another seed. In rev-vdW-DF2 its top was over 0.1 eV lower (about 14% of a typical barrier) in 24, and that much higher in 11. Only 10 of the lower ones were converged saddles that lead to the products, and those were at most 0.5 eV lower.", "As a test of the program alone, VASP made r²SCAN+rVV10 single points on the same structures for 1099 steps of smaller fragments without spin. Its barriers differed from our DFT code's by a mean 0.004 eV (0.6% of their mean size), and by at most 0.03."], "outcome": "The top is a saddle that was converged on DFT's forces, with a negative curvature along its mode. DFT relaxations from its two sides gave the structures before and after it. Those could stop at 0.05 eV/Å, so either may be a shelf and no true minimum.", "top_above_the_free_molecule_eV": {"rev-vdW-DF2": -3.08, "r²SCAN+rVV10": -3.17, "optB88-vdW": -3.07, "RPBE": -0.03, "range": "3.14 eV, 134% of their mean size (0.10 eV without RPBE)", "signs": "too near zero to tell"}, "reaction_energy_eV": {"rev-vdW-DF2": -0.58, "r²SCAN+rVV10": -0.42, "optB88-vdW": -0.62, "RPBE": -1.18, "range": "0.76 eV, 109% of their mean size (0.20 eV without RPBE)", "signs": "agree"}, "in_rev-vdW-DF2": {"apart": {"Mo(N(CH3)2)4*": "Mo to 2 Mo and 2 Si; N to 1 Mo (×2); H to 1 Mo (×2)", "Mo(N(CH3)2)3*": "Mo to 2 Mo and 2 Si; N to 1 Mo (×2)", "N(CH3)2*": "N to 1 Mo"}, "along_the_path": {"before": {"eV_against_the_top_on_the_structures_mesh": -1.04, "parting_Mo1–N15_Å": 2.29, "bonded": "Mo to 2 Mo and 2 Si; N to 1 Mo (×2); H to 1 Mo (×2)"}, "top": {"eV_against_the_top_on_the_structures_mesh": 0.0, "parting_Mo1–N15_Å": 3.86, "bonded": "Mo to 1 Mo and 2 Si; N to 1 Mo (×2)"}, "after": {"eV_against_the_top_on_the_structures_mesh": -0.55, "parting_Mo1–N15_Å": 4.29, "bonded": "Mo to 1 Mo and 2 Si; N to 1 Mo; N to 1 Mo and 1 Si; H to 1 Mo"}}, "at_the_top": {"bonds_to_the_slab_Å": {"Mo1–Si(s)": [2.47, 2.71], "Mo1–Mo(s)": [2.84], "N6–Mo(s)": [2.25], "N15–Mo(s)": [2.19]}, "own_bonds_Å": {"Mo1–N6": 2.1, "C2–N6": 1.48, "N6–C7": 1.48, "C11–N15": 1.46, "N15–C16": 1.46, "Mo1–N24": 2.0, "C20–N24": 1.46, "N24–C25": 1.45, "Mo1–N33": 1.97, "C29–N33": 1.46, "N33–C34": 1.45}, "bader_charge_e": -0.49, "bader_charges_e": {"Mo1": 1.27, "C2": 0.29, "N6": -1.07, "C7": 0.3, "C11": 0.32, "N15": -1.07, "C16": 0.32, "C20": 0.33, "C25": 0.3, "C29": 0.32, "N33": -1.03, "C34": 0.33}, "work_function_eV": {"clean": 4.45, "with_it": 3.35}, "d_band_centre_of_the_bonded_atoms_when_clean_eV": -0.11, "largest_move_of_a_slab_atom_Å": 0.17, "wavenumbers_cm-1": "205i 45 53 68 79 86 88 102 115 127 150 161 169 180 194 203 221 223 232 241 249 257 271 276 290 297 301 307 321 338 339 355 369 392 470 521 528 532 545 903 908 913 927 988 999 1013 1015 1039 1041 1055 1059 1080 1090 1095 1098 1101 1114 1117 1137 1181 1184 1192 1212 1333 1366 1371 1373 1386 1388 1389 1397 1398 1403 1405 1410 1412 1413 1418 1425 1426 1428 1434 1435 1441 1449 1454 1455 2723 2789 2823 2836 2865 2870 2873 2875 2877 2884 2898 2908 2912 2915 2921 2929 2934 2964 2991 2996 3006 3009 3025 3063"}}, "notes": ["Whatever has over nine atoms other than H is in a wider cell than the rest. Each energy is taken against its own cell's clean slab."], "run_times": ["a search for a fragment's poses with the learned potential PET-MAD (145 atoms): 2,411 s on 16 vCPUs (Intel Xeon).", "a search for a step's saddles with the learned potential PET-MAD (145 atoms): 2,688 s on 16 vCPUs (AMD EPYC).", "rev-vdW-DF2 search for a saddle and its ends in our DFT code, with the learned potential PET-MAD choosing the steps, 2 runs (145 atoms): 2,651 to 7,179 s each on 16 vCPUs (AMD EPYC, Intel Xeon).", "rev-vdW-DF2 relaxation of a slab in our DFT code (108 atoms): 53 s on 16 vCPUs (Intel Xeon).", "rev-vdW-DF2 single point on a slab in our DFT code, with a search for lower electronic states, 3 runs (108 to 145 atoms): 39 to 1,418 s each on 16 vCPUs (AMD EPYC, Intel Xeon).", "r²SCAN+rVV10 single point on a slab in our DFT code, with a search for lower electronic states, 2 runs (108 to 145 atoms): 506 to 594 s each on 16 vCPUs (AMD EPYC, Intel Xeon).", "optB88-vdW single point on a slab in our DFT code, with a search for lower electronic states, 2 runs (108 to 145 atoms): 76 to 111 s each on 16 vCPUs (AMD EPYC, Intel Xeon).", "RPBE single point on a slab in our DFT code, with a search for lower electronic states, 2 runs (108 to 145 atoms): 95 to 122 s each on 16 vCPUs (Intel Xeon).", "searches for saddles and their ends with a learned potential, and not DFT (145 atoms): 19 s on one shared H100.", "rev-vdW-DF2 force constants of an adsorbate by finite differences in our DFT code, 7 runs (145 atoms): 769 to 1,958 s each on 16 vCPUs (AMD EPYC, Intel Xeon)."]}